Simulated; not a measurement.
{"formula": "Ac2Pa2O7", "space_group": "Fd-3m", "property": "band gap", "method": {"name": "HSE06, without phonons or spin–orbit coupling, but for the values that name the coupling", "program": "dft", "known_error": "In our three tests on gaps that end in an empty f level, HSE06 without spin–orbit coupling lay 0 to 1.1 eV above the measured optical gap."}, "notes": ["The change that spin–orbit coupling makes to the gap is from HSE06 made self-consistent with it.", "The remaining notes are on the crystal's structure and ground state.", "Few compounds of Pa have been made, so a missing competing phase is likelier than usual.", "The ground state's two gaps alone don't show whether spin–orbit coupling has inverted the bands."], "structure": {"origin_choice": 2, "cell": {"a": 11.33}, "sites": [["Ac", "16c", 0, 0, 0], ["Pa", "16d", 0.5, 0.5, 0.5], ["O", "8a", 0.125, 0.125, 0.125], ["O", "48f", 0.4054, 0.125, 0.125]], "relaxed_in": "r²SCAN", "starting_structure": "a calculated one from the Alexandria database"}, "values": {"band_gap_eV": 1.04, "gap_type": "indirect, but nearly direct", "valence_top_at": "Γ", "conduction_bottom_at": "L", "least_direct_gap_eV": 1.05, "least_direct_gap_at": "Γ", "band_gap_with_spin_orbit_eV": 0.83, "gap_type_with_spin_orbit": "direct, or nearly so", "least_direct_gap_with_spin_orbit_eV": 0.83}, "ground_state": {"method": "r²SCAN", "program": "dft", "energy_above_hull_meV_per_atom": 0, "band_gap_eV": 0.42, "band_gap_with_spin_orbit_eV": 0.24, "magnetic_order": "none"}, "run_times": {"this_property": ["HSE06 single point with band energies (22 atoms, 3×3×3 k-mesh, bands at 3 k-points): 4.9 min on 32 vCPUs (Intel Xeon).", "HSE06+SOC single point with band energies, 2 runs (22 atoms, 3×3×3 k-mesh): 2.3 h (bands at 1 k-point) and 2.6 h (bands at 2 k-points) on 16 vCPUs (Intel Xeon).", "Together these used 81 vCPU-hours."]}}